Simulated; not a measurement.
{"formula": "Na2BaNpCl8", "space_group": "P2/m", "property": "relaxed structure and formation energy", "method": {"name": "r²SCAN+U (U = 1 eV on Np)", "program": "dft", "known_error": "On 18 oxides and halides of Np and Pu in our tests, each left out of the fit of its elements' energies, it missed measured formation enthalpies by 0.04 eV per atom on average, but, partly against estimated enthalpies, it put some halides 0.05 to 0.27 too low."}, "notes": ["The values with spin–orbit coupling rest on a further run, with no atom moved and the spins started along c. All the others leave it out.", "The hull is built from a list of measured and predicted phases of these elements, in the same method. Most of those were relaxed by a learned potential and then loosely by DFT, which in a few left the potential's cell as it was.", "The energies of the metals with a U, and of O₂, F₂ and Cl₂, each have a shift that is fitted to measured formation enthalpies.", "In our tests on halides, partly against estimated enthalpies, the method favoured trivalent Np too much, by up to 0.25 eV per atom, which bears on the energy above the hull.", "A label such as Cl1 counts that element's sites, in the structure's order.", "The formation energy is relative to bcc Na, bcc Ba, Np's fitted energy and Cl₂'s fitted energy.", "Our list of phases has no other structure of this formula, so none was compared.", "The moments on neptunium are the spins alone, without the orbital moment, which opposes the spin and is usually as large or larger. The real moments on neptunium, and their order, may be quite different, or they may vanish.", "Neptunium has no stable isotope, so this crystal is radioactive.", "The formation energy isn't corrected for spin–orbit coupling.", "In our tests on NpO₂ and PuO₂, the gap in r²SCAN+U was 0.9 to 1.4 eV too narrow (against the measured gaps in McCleskey et al., J. Appl. Phys. 113, 013515, 2013).", "r²SCAN+U can choose the wrong magnetic order, or give one to a crystal that really has none."], "caution": "Some of these results are doubtful; see the notes after them.", "structure": {"cell": {"a": 6.419, "b": 8.959, "c": 6.491, "beta": 89.82}, "sites": [["Na", "2i", 0, 0.2368, 0], ["Ba", "1g", 0.5, 0, 0.5], ["Np", "1h", 0.5, 0.5, 0.5], ["Cl", "2m", 0.135, 0, 0.7734], ["Cl", "2n", 0.1818, 0.5, 0.75], ["Cl", "4o", 0.3363, 0.2872, 0.2727]], "relaxed_in": "r²SCAN+U (U = 1 eV on Np)", "before_relaxation": {"source": "a calculated one from the Alexandria database", "space_group": "P2/m", "cell": {"a": 6.605, "b": 9.025, "c": 6.639, "beta": 90.14}, "sites": [["Na", "2i", 0, 0.2336, 0], ["Ba", "1g", 0.5, 0, 0.5], ["Np", "1h", 0.5, 0.5, 0.5], ["Cl", "2m", 0.1656, 0, 0.7965], ["Cl", "2n", 0.2091, 0.5, 0.7625], ["Cl", "4o", 0.3185, 0.2882, 0.2939]]}}, "values": {"formation_energy_eV_per_atom": -2.248, "energy_above_hull_meV_per_atom": 69, "band_gap_eV": 1.68, "gap_is_direct": false, "least_direct_gap_eV": 1.71, "density_g_per_cm3": 3.13, "volume_Å3_per_atom": 31.11, "magnetic_order": "ferromagnetic", "kind_of_order_is_decided_in_this_method": false, "net_moment_μB_per_formula_unit": 3.0, "band_gap_with_spin_orbit_eV": 1.69, "dimensions_of_bonding": 3, "is_polar": false, "nearest_neighbours_Å": {"Np–Cl": 2.6, "Na–Cl": 2.72, "Ba–Cl": 2.93}, "neighbours": {"Na": "6 Cl (2 at 2.72, 2 at 2.83 and 2 at 3.09 Å) [NaCl₆ octahedron, uneven bonds, angles 78 to 103°]", "Ba": "6 Cl (2 at 2.93 and 4 at 3.15 Å) [BaCl₆ octahedron, angles 70 to 110°]", "Np": "6 Cl (2 at 2.60 and 4 at 2.63 Å) [NpCl₆ octahedron]", "Cl1": "2 Na at 2.72 Å and 1 Ba at 2.93 Å", "Cl2": "1 Np at 2.60 Å and 2 Na at 3.09 Å", "Cl3": "1 Np at 2.63 Å, 1 Na at 2.83 Å and 1 Ba at 3.15 Å"}, "lowest_mixture_of_other_formulas": [{"formula": "Na2NpCl6", "space_group": "P4_2/mnm", "share_of_atoms": 0.75, "formation_energy_eV_per_atom": -2.111, "structure_is_from": "Alexandria"}, {"formula": "BaCl2", "space_group": "Fm-3m", "share_of_atoms": 0.25, "formation_energy_eV_per_atom": -2.935, "structure_is_from": "the Materials Project"}], "energy_above_that_mixture_meV_per_atom": 69}, "notes_on_the_results": {"notes": ["DFT reaches this structure both by itself and after a learned potential has taken the relaxation's first steps. No distortion of lower symmetry was looked for, except any that an order of spins or orbitals brings, so the crystal may be unstable against one.", "Another state ties with parallel spins, which are shown by convention.", "The lowest orders that were compared lie within 1 meV per magnetic atom of each other, so in this method the crystal would order only below about 10 K, if at all, unless other pairs of spins couple more strongly.", "Through its 6 Cl, Na shares edges with 2 Na, and corners with 4 Ba and 4 Np. Through its 6 Cl, Ba shares edges with 2 Np, and corners with 8 Na. Through its 6 Cl, Np shares edges with 2 Ba, and corners with 8 Na.", "The BaCl₂ in the mixture lies 4 meV per atom below its usual form, which is in space group Pnma (COD 1528836).", "The magnetic order is undecided, since the lowest states are too close to rank with confidence.", "Occupations of the f shells' natural orbitals, out of 1 for each spin, with U = 1 eV on Np: Np, majority 1.00 × 3, 0.16, 0.14, 0.13, 0.00 and minority 0.11, 0.09 × 2, 0.03 × 3, 0.00. These 5f orbitals are found without spin–orbit coupling, which would mix them, so the real states are combinations of them.", "The electrons with a U may settle in several states, and this is the lowest that a search found in this cell.", "The band gap is indirect, from Γ to the zone-boundary point k = (0, 0, 0.5). Both edges of the gap belong to the majority spin. The least direct gap within one spin lies at the zone-boundary point k = (0, 0.5, 0). Here k is in the reciprocal axes of the conventional cell."]}, "run_times": {"relaxation_and_ground_state": ["The learned potential PET-OMat, first guess at the structure, which DFT may not use (12 atoms): 8 s on 4 vCPUs (Intel Xeon).", "r²SCAN+U single point, 18 runs: from 26 s (12 atoms, 24 k-points, spin-polarised, light settings) to 2.3 min (24 atoms, 12 k-points, spin-polarised, light settings) on 4 vCPUs, summing to 16 min.", "r²SCAN+U single point, 2 runs (spin-polarised): 38 s (24 atoms, 48 k-points) and 52 s (12 atoms, 96 k-points) on 16 vCPUs.", "r²SCAN+U search for the lowest filling of the orbitals, 3 runs (12 atoms, 8 k-points, spin-polarised, light settings): 23 to 42 s each on 4 vCPUs, summing to 95 s.", "r²SCAN+U relaxation, 3 runs (12 atoms, spin-polarised): from 58 s (3×3×3 k-mesh, 5 steps) to 3.9 min (24 k-points, 16 steps) on 16 vCPUs (Intel Xeon), summing to 7.1 min.", "r²SCAN+U single point with band energies, 3 runs (12 atoms, spin-polarised): from 25 s (96 k-points, bands at 35 k-points) to 72 s (96 k-points, bands at 89 k-points) on 16 vCPUs, summing to 2.2 min.", "r²SCAN+U+SOC single point with band energies (12 atoms, 3×3×3 k-mesh, bands at 17 k-points): 72 s on 16 vCPUs (Intel Xeon).", "Together these used 4.4 vCPU-hours."]}}